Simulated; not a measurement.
{"formula": "AsI3", "space_group": "R-3", "property": "a structure, formation energy and energy above competing phases from up to four learned potentials", "method": {"name": "a look by learned potentials, starting from the crystal as relaxed in r²SCAN+rVV10", "program": "UPET 0.3.1; MACE 0.3.16; ASE 3.30", "run_in": "the learned potential PET-MAD", "as_run": ["Learned potentials relaxed the crystal again, with its symmetry kept, so the structure and all values here come from their relaxations and not from DFT's. They give no moments and no gap. This is PET-MAD's structure."], "in_general": "Up to four learned potentials, and not DFT, relax the crystal, its elements and its likeliest competing phases: PET-MAD 1.6 and PET-OMATPES, which learned r²SCAN, and PET-OMat and MACE-MPA-0, which learned PBE. The first that suits it gives the values. None has dispersion or tells magnetic orders apart. For nine in ten dense, nonmagnetic crystals, volume was within 1% of r²SCAN's, and energy above competing phases within 25 meV per atom. ASE relaxes each structure, and our own scripts compare their energies. A gas is taken as a solid, with a fixed correction to r²SCAN's gas in the potentials that learned that functional.", "caveats": ["This crystal's bonds form no network in three dimensions. If its parts are held together only weakly, the volume can be far off, since the energy then changes little with the gaps between them and no potential has dispersion."]}, "notes": ["potential | learned from | space group | volume (Å³ per atom) | formation energy (eV per atom) | height above the lowest mixture (meV per atom) | height above the formula's lowest other listed structure (meV per atom)", "This crystal's bonds form no network in three dimensions. If its parts are held together only weakly, the volume can be far off, since the energy then changes little with the gaps between them and no potential has dispersion.", "Fixed settings of the potentials' relaxations of a crystal and its competing phases, unless a run says otherwise: BFGS moves the atoms and the cell together, in steps of up to 0.15 Å, until the forces are under 0.003 eV/Å or ten energies in a row lie within 0.04 meV per atom. It stops after 300 steps, or fewer in a cell of over 20 atoms, and has then settled only if its energy moved by under 2 meV per atom in the last fifth of those steps."], "structure": {"cell": {"a": 7.156, "c": 20.419}, "sites": [["As", "6c", 0, 0, 0.1824], ["I", "18f", 0.0055, 0.3251, 0.7495]], "relaxed_in": "r²SCAN+rVV10", "starting_structure": "a measured one from the Crystallography Open Database"}, "values": {"volume_in_a_learned_potential_at_its_own_relaxed_structure_in_Å³_per_atom": 42.05, "formation_energy_in_a_learned_potential_at_its_own_relaxed_structures_in_eV_per_atom": -0.212, "energy_above_competing_phases_in_a_learned_potential_at_its_own_relaxed_structures_in_meV_per_atom": -70}, "notes_on_the_results": {"notes": ["Learned potentials relaxed the crystal again, with its symmetry kept, so the structure and all values here come from their relaxations and not from DFT's. They give no moments and no gap. This is PET-MAD's structure.", "Relaxed AsI₃: space group R-3, 8 atoms in the primitive cell, 42.05 Å³ per atom, 4.50 g/cm³", "{\"group\": \"R-3\", \"cell\": {\"a\": 7.325, \"c\": 21.72}, \"sites\": [[\"As\", \"6c\", 0, 0, 0.1922], [\"I\", \"18f\", 0.0042, 0.3186, 0.7502]]}", "Neighbours: As has 3 I at 2.63 Å [AsI₃ trigonal pyramid]. I has 1 As at 2.63 Å.", "The strongest bonds, judged by their lengths, form separate AsI₃ groups, and the shortest contact between those is As–I at 3.43 Å.", "PET-MAD | r²SCAN | R-3 | 42.05 | −0.212 | −70 | −12", "MACE-MPA-0 | PBE | R-3 | 44.13 | −0.196 | −50 | −1", "Each potential's energies are on its own scale. It relaxed the elements too, and the listed phases that were likeliest to compete: 3 compounds of other formulas and 2 other structures of this formula. In PET-MAD the energy above these competing phases is −70 meV per atom, which is the height above the mixture.", "PET-OMATPES and PET-OMat gave no structure, since the crystal's parts lie further apart than they can feel. Given the above, the following numbers count as no result, and can be far off. PET-OMATPES, which ended with a gap too wide for it to feel across, gave a volume of 42.58 Å³ per atom, a formation energy of −0.215 eV per atom, a height of −55 meV per atom above the lowest mixture and a height of −3 meV per atom above the formula's lowest other listed structure. PET-OMat, which ended with a gap too wide for it to feel across, gave a volume of 44.31 Å³ per atom, a formation energy of −0.200 eV per atom, a height of −54 meV per atom above the lowest mixture and a height of 0 meV per atom above the formula's lowest other listed structure.", "In each potential, the lowest mixture is 62% AsI₄ (from Alexandria, space group C2/m) and 38% As₂I₄ (structure by analogy, space group P-1), by atoms. In PET-MAD, MACE-MPA-0 and PET-OMATPES, the formula's lowest other listed structure is AsI₃ (structure by analogy, space group P2_1/c). In PET-OMat, it is AsI₃ (structure by analogy, space group P-31m).", "Relaxing the crystal took 26 steps in PET-MAD and 30 steps in MACE-MPA-0."]}, "run_times": {"this_calculation": ["The learned potentials MACE-MPA-0, PET-MAD, PET-OMat and PET-OMATPES, relaxation in each, 10 runs: from 24 s (4 atoms) to 3.3 min (24 atoms) on 4 vCPUs, summing to 9.8 min."]}}